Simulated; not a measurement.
{"formula": "GeO2", "space_group": "P3_121", "property": "point defect", "of": {"defect": "F on O's site"}, "method": {"name": "DD-RSH-CAM supercell at one k-point, with the atoms relaxed from where r²SCAN left them after a search in PBEsol, and corrected for its size, with r²SCAN's changes of energy in a larger supercell of 162 atoms", "program": "VASP 6.6.1, with our DFT code for the band gap and the permittivities, and pydefect 0.10.1 for the correction", "known_error": "Seventeen donors' levels were 0.19 eV from measured ones on average, but the six deeper than 0.1 eV were 0.4 off and the worst 1.7; those tests had no larger supercell and no relaxation in the hybrid."}, "notes": ["Charges from +1 to −1 were calculated, in a supercell of 72 atoms whose images lie 10.0 Å apart. There, at one mean-value k-point, away from Γ, VASP relaxed ten defect structures with PBEsol, and then, with r²SCAN, the best at each charge that the defect held. A relaxation stops, often at its first step in the second functional, once it is predicted to gain under 4 meV more in the first or 8 meV in the second, and that gain is counted. One that runs out of steps may have up to 50 meV left. The size correction (after Kumagai and Oba) uses a static permittivity of 5.9 to 6.0 by axis.", "Only the nearest neighbours are listed, so longer bonds may be left out.", "In our tests on nine oxides of Zn, Cd or main-group metals, DD-RSH-CAM's gap was always wider than the measured one, by 0.7 eV on average. So this gap may be too wide, and levels may lie nearer one edge or both than is given.", "The remaining notes are on the crystal's structure and ground state.", "A real form can lie above another if it is made at high pressure or temperature. DFT can also misrank two forms, as r²SCAN puts rutile above anatase, and hcp Co above bcc.", "The gap in r²SCAN is typically 20 to 30% too narrow, by our tests."], "structure": {"cell": {"a": 4.988, "c": 5.676}, "sites": [["Ge", "3a", 0.4511, 0, "1/3"], ["O", "6c", 0.093, 0.6969, 0.4233]], "relaxed_in": "r²SCAN", "starting_structure": "a measured one from the Crystallography Open Database"}, "values": {"host_band_gap_eV": 8.56, "stable_charges": [1, -1], "transition_levels": [{"charges": "+1/-1", "above_valence_band_eV": 6.09, "below_conduction_band_eV": 2.47}]}, "ground_state": {"method": "r²SCAN", "program": "our DFT code", "energy_above_hull_meV_per_atom": 58, "magnetic_order": "none"}, "notes_on_the_results": {"notes": ["VASP then relaxed the perfect cell and three of the defect's structures in DD-RSH-CAM, on the same lattice. The perfect cell's atoms moved by up to 0.11 Å, which gained 2.65 eV, and the defect's structures were given the same moves beforehand. The valence-band top is the perfect cell's highest level, moved by r²SCAN's step from its k-point to the true top. The gap of 8.56 eV is DD-RSH-CAM's by our DFT code on r²SCAN's structure, plus the 0.63 eV by which relaxing widened it at the cell's k-point. DD-RSH-CAM's share of exact exchange falls from 100% at short range to 34% at long range, which is the inverse of the crystal's electronic permittivity, and is half way between at 0.4 Å.", "With r²SCAN, VASP also relaxed the states that are stable or nearly so in a larger supercell, of 162 atoms whose images lie 14.3 Å apart, and corrected them likewise. That changed their energies by +0.01 eV at +1, +0.01 eV at 0 and 0.00 eV at −1. DD-RSH-CAM wasn't run in that cell, and its energies at those charges are given the same changes.", "As the Fermi level rises through the gap, the defect's charge goes from +1 to −1. (+1/−1) lies 6.09 eV above the valence-band top and 2.47 eV below the conduction-band bottom. It takes more than one electron at once (negative U), and there the charge 0 lies 0.49 eV higher.", "Counting from the valence-band top, the study from r²SCAN's energies, in HSE06's gap of 5.5 eV, has (+1/−1) at 4.07 eV. That puts (+1/−1) 1.39 eV below HSE06's conduction-band bottom.", "At a charge of +1, it has 2 Ge at 1.84 to 1.88 Å, where O had 2 Ge at 1.71 Å. At a charge of −1, it has 2 Ge at 2.00 to 2.03 Å and 1 O at 2.38 Å, where O had 2 Ge at 1.71 Å, and lies 1.4 Å off the site.", "The defect's own relaxation in DD-RSH-CAM gained 0.04 eV at +1, 0.09 eV at 0 and 0.18 eV at −1.", "The following capture's numbers are only for information, and aren't settled, since one of its two states isn't counted as stable. At a charge of −1 the defect can capture a hole from the valence-band top, which frees 5.60 eV. The atoms then move, by 11.0 amu^½ Å in mass-weighted distance, and give 3.04 eV to phonons, so the emission peaks at 2.56 eV. Of that relaxation, 0.32 eV is the correction for the cell's size, mostly for the ions' polarisation beyond it. The motion and its forces are only those within the cell. By the forces that set off that motion, the phonons' mean energy is 44 meV, and so the Huang–Rhys factor is 69. That makes the band 0.86 eV wide at half its height in the cold, and 1.03 eV at 300 K. The two states' parabolas cross 0.54 eV up, which is the classical barrier to capture without light. Any error in DD-RSH-CAM's gap passes into these energies. This capture is at the level (0/−1), 5.60 eV above the valence-band top and 2.96 eV below the conduction-band bottom. That isn't among the levels above, since the state at a charge of 0 misses being stable by 0.49 eV where it comes nearest. In that state, with one unpaired electron and 51% of the atoms' spin on one Ge, it has 1 Ge at 1.72 Å, where O had 2 Ge at 1.71 Å, and lies 0.6 Å off the site.", "The remaining notes are on the crystal's structure and ground state.", "The crystal lies 58 meV per atom above another structure of this formula, one from the Materials Project in space group P4_2/mnm."]}, "run_times": {"this_property": ["Our DFT code, r²SCAN DFPT permittivity and Born charges with their ground state (9 atoms, 100 k-points, 100-point k-mesh for the density and further k-points of its own for the field's response): 11 s on 4 vCPUs (AMD EPYC).", "Our DFT code, RPA@r²SCAN dielectric matrix at one q-point with its ground state (9 atoms, 9 k-points, 1,098 empty bands, 150 eV screening cutoff): 22 s on 16 vCPUs (AMD EPYC).", "Our DFT code, DD-RSH-CAM single point (9 atoms, 4×4×4 k-mesh): 15 s on 16 vCPUs (AMD EPYC).", "Our DFT code, DD-RSH-CAM's screened stand-in single point with band energies (9 atoms, 4×4×4 k-mesh, bands at 3 k-points): 26 s on 16 vCPUs (AMD EPYC).", "Our DFT code, r²SCAN single point (9 atoms, 100 k-points): 4 s on 4 vCPUs (AMD EPYC).", "Our DFT code, HSE06 single point with band energies (9 atoms, 4×4×4 k-mesh, bands at 3 k-points): 20 s on 16 vCPUs (AMD EPYC).", "Our DFT code, r²SCAN single point with band energies (9 atoms, 144 k-points, bands at 4 k-points): 5 s on 4 vCPUs (AMD EPYC).", "Our DFT code, r²SCAN DFPT Γ-point phonons, permittivity and Born charges with their ground state (9 atoms, 100 k-points, 100-point k-mesh for the density and further k-points of its own for the field's response): 9 s on 16 vCPUs (AMD EPYC).", "pydefect, finite-size charge corrections, 14 runs: 2 to 3 s each on 4 vCPUs, summing to 35 s.", "Its runs, timed or not, include those on the perfect crystal, and the semilocal search for the defect's structures."]}}